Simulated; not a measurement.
{"formula": "Gd3Lu13O24", "space_group": "C2", "property": "electronic permittivity and Born charges", "method": {"name": "HSE06 perturbation theory, with the ions held, on the structure from r²SCAN, in its magnetic order", "program": "dft", "known_error": "In our tests of HSE06 on 15 magnetic insulators, beside four in which it gave no value or didn't finish, the electronic permittivity was typically 6% from the measured one, and no crystal's mean error was much over 10%, except in two compounds of Eu, whose values were 20 and 51% too high."}, "notes": ["The indices and the reflectance, at normal incidence, hold well below the gap and above the vibrations, and the polarisability is by Clausius and Mossotti's relation. A single permittivity is a mean over directions, and the single index and the reflectance follow from the mean electronic permittivity. The principal indices are listed lowest first, and the birefringence is their spread.", "Tensors have x along a and y in the plane of a and b, and a Born tensor is that of the atom at its site's listed position, with a row for each direction of the field. An element's sites are numbered in the structure's order.", "The structure's stability wasn't tested in HSE06.", "The remaining notes are on the crystal's structure and ground state.", "The gap in r²SCAN is typically 20 to 30% too narrow, by our tests.", "r²SCAN can choose the wrong magnetic order, or give one to a crystal that really has none."], "caution": "Some of these results are doubtful; see the notes after them.", "structure": {"cell": {"a": 14.74, "b": 10.445, "c": 10.434, "beta": 134.88}, "sites": [["Gd", "2a", 0, 0, 0], ["Gd", "4c", 0.2174, 0.5307, 0.968], ["Lu", "2a", 0, 0.4956, 0], ["Lu", "2b", 0, 0.0642, 0.5], ["Lu", "2b", 0, 0.5657, 0.5], ["Lu", "4c", 0.003, 0.7795, 0.2525], ["Lu", "4c", 0.0039, 0.283, 0.2568], ["Lu", "4c", 0.2179, 0.0317, 0.4691], ["Lu", "4c", 0.2494, 0.28, 0.7814], ["Lu", "4c", 0.2488, 0.7824, 0.7141], ["O", "4c", 0.0965, 0.4103, 0.7015], ["O", "4c", 0.0963, 0.6514, 0.991], ["O", "4c", 0.0973, 0.9114, 0.4882], ["O", "4c", 0.1015, 0.1547, 0.2144], ["O", "4c", 0.1258, 0.1429, 0.7763], ["O", "4c", 0.1287, 0.9148, 0.9754], ["O", "4c", 0.13, 0.6391, 0.4775], ["O", "4c", 0.1305, 0.4244, 0.2828], ["O", "4c", 0.1367, 0.3726, 0.0188], ["O", "4c", 0.1375, 0.6877, 0.755], ["O", "4c", 0.1425, 0.182, 0.5237], ["O", "4c", 0.1466, 0.8782, 0.2696]], "relaxed_in": "r²SCAN", "starting_structure": "a guess, made by putting other elements into another crystal's structure, and relaxing or resizing it with learned potentials"}, "values": {"electronic_permittivity": 3.66, "refractive_index": 1.91, "principal_refractive_indices": [1.912, 1.912, 1.914], "birefringence": 0.002, "reflectance_below_the_gap": 0.098, "electronic_polarisability_Å3_per_formula_unit": 63.8, "electronic_permittivity_tensor": [[3.66, 0, 0], [0, 3.66, 0], [0, 0, 3.66]], "born_charges_e": [{"site": "Gd1", "mean": 3.73, "tensor": [[3.44, 0, -0.22], [0, 3.6, 0], [-0.16, 0, 4.16]]}, {"site": "Gd2", "mean": 3.73, "tensor": [[3.61, -0.31, 0.01], [-0.32, 4.0, 0.31], [0, 0.26, 3.59]]}, {"site": "Lu1", "mean": 3.53, "tensor": [[3.95, 0, -0.14], [0, 3.38, 0], [-0.2, 0, 3.26]]}, {"site": "Lu2", "mean": 3.54, "tensor": [[3.96, 0, -0.15], [0, 3.38, 0], [-0.21, 0, 3.26]]}, {"site": "Lu3", "mean": 3.53, "tensor": [[3.25, 0, -0.2], [0, 3.39, 0], [-0.14, 0, 3.96]]}, {"site": "Lu4", "mean": 3.69, "tensor": [[3.26, 0.62, 0.04], [0.61, 3.68, 0], [-0.03, -0.08, 4.14]]}, {"site": "Lu5", "mean": 3.7, "tensor": [[4.15, 0.05, -0.04], [-0.05, 3.69, -0.64], [0.02, -0.61, 3.27]]}, {"site": "Lu6", "mean": 3.53, "tensor": [[3.4, 0.22, -0.03], [0.26, 3.79, -0.27], [-0.03, -0.24, 3.4]]}, {"site": "Lu7", "mean": 3.55, "tensor": [[3.58, 0.28, 0.18], [0.23, 3.46, 0.24], [0.18, 0.28, 3.6]]}, {"site": "Lu8", "mean": 3.54, "tensor": [[3.62, 0.28, 0.22], [0.24, 3.39, 0.25], [0.24, 0.26, 3.61]]}, {"site": "O1", "mean": -2.41, "tensor": [[-2.21, -0.01, -0.01], [0.02, -2.65, 0.18], [-0.05, 0.31, -2.36]]}, {"site": "O2", "mean": -2.41, "tensor": [[-2.37, -0.29, -0.05], [-0.17, -2.66, -0.02], [0, 0.01, -2.19]]}, {"site": "O3", "mean": -2.38, "tensor": [[-2.3, 0.33, -0.06], [0.22, -2.62, 0], [-0.01, -0.04, -2.22]]}, {"site": "O4", "mean": -2.43, "tensor": [[-2.26, 0.04, -0.01], [0, -2.68, -0.28], [-0.05, -0.37, -2.34]]}, {"site": "O5", "mean": -2.43, "tensor": [[-2.3, 0.12, -0.17], [0.16, -2.27, 0.26], [-0.2, 0.15, -2.71]]}, {"site": "O6", "mean": -2.47, "tensor": [[-2.78, -0.13, -0.2], [-0.23, -2.31, -0.18], [-0.17, -0.14, -2.31]]}, {"site": "O7", "mean": -2.39, "tensor": [[-2.65, 0.13, -0.19], [0.24, -2.23, 0.15], [-0.14, 0.09, -2.29]]}, {"site": "O8", "mean": -2.39, "tensor": [[-2.28, -0.08, -0.14], [-0.14, -2.23, -0.24], [-0.2, -0.15, -2.67]]}, {"site": "O9", "mean": -2.41, "tensor": [[-2.24, -0.07, 0.14], [-0.13, -2.3, 0.16], [0.24, 0.16, -2.68]]}, {"site": "O10", "mean": -2.41, "tensor": [[-2.68, -0.16, 0.25], [-0.17, -2.31, 0.13], [0.14, 0.08, -2.24]]}, {"site": "O11", "mean": -2.4, "tensor": [[-2.22, 0.07, 0.14], [0.13, -2.31, -0.19], [0.25, -0.17, -2.66]]}, {"site": "O12", "mean": -2.41, "tensor": [[-2.64, 0.17, 0.26], [0.19, -2.32, -0.13], [0.15, -0.05, -2.25]]}]}, "ground_state": {"method": "r²SCAN", "program": "dft", "energy_above_hull_meV_per_atom": 6, "magnetic_order": "ferrimagnetic", "kind_of_order_is_decided_in_this_method": false}, "notes_on_the_results": {"notes": ["Those differ slightly, which adds to the error of any difference between the runs, and can by itself fail a check.", "The field's k-mesh was a little too coarse. So HSE06's response is corrected by half of the change that PBEsol shows from that mesh to a converged one, since HSE06's electronic permittivity changed by about that share in our tests. Uncorrected, the mean electronic permittivity is 3.60.", "The remaining notes are on the crystal's structure and ground state.", "The magnetic order is undecided, since the lowest states are too close to rank with confidence."]}, "run_times": {"this_property": ["HSE06 single point (40 atoms, 4 k-points, spin-polarised): 87 s on 16 vCPUs (AMD EPYC).", "HSE06 DFPT permittivity and Born charges with their ground state (40 atoms, 4 k-points, spin-polarised): 38 min on 32 vCPUs (AMD EPYC).", "PBEsol single point, 2 runs (40 atoms, spin-polarised): 26 s (24 k-points) and 73 s (4×4×4 k-mesh) on 16 vCPUs (AMD EPYC).", "PBEsol single point with band energies, 2 runs (40 atoms, 4×4×4 k-mesh, spin-polarised): 64 s (bands at 5 k-points) and 2.5 min (bands at 68 k-points) on 16 vCPUs (AMD EPYC).", "PBEsol DFPT permittivity and Born charges with their ground state (40 atoms, 4 k-points, spin-polarised): 5.9 min on 16 vCPUs (AMD EPYC).", "PBEsol DFPT permittivity and Born charges with their ground state (40 atoms, 24 k-points, further k-points of its own for the field's response, spin-polarised): 3.7 min on 16 vCPUs (AMD EPYC).", "Together these used 25 vCPU-hours."]}}